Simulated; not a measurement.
{"formula": "FrCs8", "space_group": "I4/mmm", "property": "electric field gradients and quadrupole couplings", "method": {"name": "r²SCAN", "program": "dft", "known_error": "In our tests on 74 crystals, 83 quadrupole couplings of various elements lay typically 10% from the measured ones, and within 25% four times in five, though small ones can be far off."}, "notes": ["The gradients are for atoms at rest. Vzz is the tensor's principal value of largest size. A coupling is the size of eQVzz/h, for the isotope's tabulated quadrupole moment Q (Stone, IAEA, INDC(NDS)-0833, 2021). A site's number counts its element's sites in the structure's order.", "We haven't compared a gradient at Fr with measurement, so the known error doesn't cover it.", "The values leave out spin–orbit coupling.", "The remaining notes are on the crystal's structure and ground state.", "Nearly all the compounds of Fr from which the hull is built are copies of like elements' compounds, so a missing competing phase is likelier than usual."], "caution": "Some of these results are doubtful; see the notes after them.", "structure": {"cell": {"a": 18.732, "c": 6.306}, "sites": [["Fr", "2a", 0, 0, 0], ["Cs", "8h", 0.3337, 0.3337, 0], ["Cs", "8i", 0.3335, 0, 0]], "relaxed_in": "r²SCAN", "starting_structure": "a guess, made by putting other elements into another crystal's structure, with its cell estimated from like compounds, by learned potentials and a fit to DFT's volumes"}, "values": {"sites": {"Fr": {"Vzz_1e21_V_per_m2": 0.99, "asymmetry": 0.0}, "Cs1": {"Vzz_1e21_V_per_m2": 0.04, "asymmetry": 0.78, "Vzz_axis": "at right angles to c", "isotope": "133Cs", "quadrupole_coupling_size_MHz": 0.0035, "highest_NQR_line_MHz": 0.0007}, "Cs2": {"Vzz_1e21_V_per_m2": 0.21, "asymmetry": 0.03, "Vzz_axis": "at right angles to c", "isotope": "133Cs", "quadrupole_coupling_size_MHz": 0.018, "highest_NQR_line_MHz": 0.004}}}, "ground_state": {"method": "r²SCAN", "program": "dft", "energy_above_hull_meV_per_atom": 0, "magnetic_order": "none", "kind_of_order_is_decided_in_this_method": false}, "notes_on_the_results": {"notes": ["At Cs1, a coarser mesh of k-points changes the gradient by 42%.", "At Cs2, a coarser mesh of k-points changes the gradient by 12%.", "At Fr, a coarser mesh of k-points may change the gradient by up to a quarter, or by 0.04 × 10²¹ V/m² where it is small.", "The remaining notes are on the crystal's structure and ground state.", "The crystal's relaxation moved far from the starting structure.", "A rougher run with a net moment of 1 μB held in the primitive cell lay 10.3 meV per atom lower, so a state with moments probably lies lower."]}, "run_times": {"this_property": ["r²SCAN single point with electric field gradients, 2 runs (9 atoms): 25 s (180 k-points) and 36 s (375 k-points) on 16 vCPUs (Intel Xeon)."]}}